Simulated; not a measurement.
{"formula": "Y2TaCo2", "space_group": "Immm", "property": "relaxed structure and formation energy", "method": {"name": "r²SCAN", "program": "dft", "known_error": "On magnetic metals in our tests, it missed measured formation enthalpies by 0.08 eV per atom and volumes by 2% on average. Its competing phases and elements may have used any of our builds. Put on one zero, their energies agreed within 0.13 meV per atom in nine of ten, but about one magnetic run in fifty ended in another state."}, "notes": ["A learned potential took the relaxation's first steps, and DFT finished it. No distortion of lower symmetry was looked for, except any that an order of spins or orbitals brings, so the crystal may be unstable against one.", "The values with spin–orbit coupling rest on a further run, with no atom moved and the spins started along c. All the others leave it out.", "The hull is built from a list of measured and predicted phases of these elements, in the same method. Most of those were relaxed by a learned potential and then loosely by DFT, which in a few left the potential's cell as it was.", "In our tests the cohesive energies of 22 transition metals missed by 0.4 eV per atom on average, and a compound carries its elements' errors in proportion.", "The states at the Fermi level are averaged over about 0.1 eV.", "The formation energy is relative to hcp Y (ferromagnetic in r²SCAN, unlike the real metal; the moments lower that metal by about 40 meV per Y atom), bcc Ta and ferromagnetic fcc Co (lower in r²SCAN than its usual form).", "Our list of phases has no other structure of this formula, so none was compared.", "r²SCAN puts the magnetic metals Cr, Fe and Co too low in energy beside many of their compounds, so one that has been made can seem unstable, most of all where that element is among its competing phases. In our tests, the formation energies of CoSb, Co₂P, Zr₂Co, HfCo₂, FeGe, FeSi and Cr₃Si lay about 0.1 to 0.2 eV per atom above measured ones, but those of Pt's alloys with Cr or Fe (CrPt₃, FePt, FePt₃ and Fe₃Pt) lay about as far below.", "r²SCAN can give a metal moments that are too large, or that the real one lacks, and can choose the wrong order."], "structure": {"cell": {"a": 3.856, "b": 5.451, "c": 9.23}, "sites": [["Y", "4i", 0, 0, 0.2952], ["Ta", "2b", 0, 0.5, 0.5], ["Co", "4g", 0, 0.2846, 0]], "relaxed_in": "r²SCAN", "before_relaxation": {"source": "a guess, made by putting other elements into a known structure and scaling its cell", "space_group": "Immm", "cell": {"a": 3.887, "b": 5.513, "c": 9.125}, "sites": [["Y", "4i", 0, 0, 0.2962], ["Ta", "2b", 0, 0.5, 0.5], ["Co", "4g", 0, 0.2797, 0]]}}, "values": {"formation_energy_eV_per_atom": -0.029, "energy_above_hull_meV_per_atom": 100, "cohesive_energy_eV_per_atom": 5.16, "band_gap_eV": 0.0, "states_at_fermi_level_per_eV_per_atom": 0.77, "unenhanced_sommerfeld_coefficient_mJ_per_K2_per_mol_of_atoms": 1.81, "density_g_per_cm3": 8.16, "volume_Å3_per_atom": 19.4, "magnetic_order": "antiferromagnetic", "kind_of_order_is_decided_in_this_method": true, "net_moment_μB_per_formula_unit": 0.0, "formation_energy_with_spin_orbit_eV_per_atom": -0.034, "band_gap_with_spin_orbit_eV": 0.0, "states_at_fermi_level_with_spin_orbit_per_eV_per_atom": 0.76, "dimensions_of_bonding": 3, "is_polar": false, "nearest_neighbours_Å": {"Co–Co": 2.35, "Ta–Co": 2.47, "Y–Co": 2.94}, "neighbours": {"Y": "6 Co (4 at 2.94 and 2 at 3.14 Å), 4 Ta (2 at 3.32 and 2 at 3.34 Å) and 4 Y at 3.44 Å", "Ta": "4 Co at 2.47 Å and 8 Y (4 at 3.32 and 4 at 3.34 Å) [icosahedron]", "Co": "1 Co at 2.35 Å, 2 Ta at 2.47 Å and 6 Y (4 at 2.94 and 2 at 3.14 Å) [1 more Co at 3.10 Å]"}, "shortest_distances_of_other_pairs_Å": {"Ta–Ta": 3.86}, "lowest_mixture_of_other_formulas": [{"formula": "TaCo", "space_group": "Pm-3m", "share_of_atoms": 0.4, "formation_energy_eV_per_atom": -0.207, "structure_is_from": "the Materials Project"}, {"formula": "YCo", "space_group": "R-3m", "share_of_atoms": 0.4, "formation_energy_eV_per_atom": -0.116, "structure_is_from": "the Materials Project"}, {"formula": "Y", "share_of_atoms": 0.2}], "energy_above_that_mixture_meV_per_atom": 100}, "run_times": {"relaxation_and_ground_state": ["The learned potential PET-OMat, first guess at the structure, which DFT may not use (5 atoms): 9 s on 4 vCPUs (AMD EPYC).", "r²SCAN single point, 9 runs: from 8 s (5 atoms, 120 k-points, spin-polarised) to 53 s (10 atoms, 160 k-points, spin-polarised, light settings) on 4 vCPUs (Intel Xeon), summing to 3.4 min.", "r²SCAN single point, 4 runs (10 atoms, spin-polarised): from 16 s (240 k-points, light settings) to 51 s (480 k-points) on 16 vCPUs (Intel Xeon), summing to 1.8 min.", "r²SCAN relaxation, 2 runs (spin-polarised): 20 s (5 atoms, 384 k-points, 7 steps) and 62 s (10 atoms, 200 k-points, 6 steps) on 16 vCPUs (Intel Xeon).", "r²SCAN single point (5 atoms, 320 k-points, spin-polarised, light settings): 94 s on 4 vCPUs (Intel Xeon).", "r²SCAN single point, 3 runs (10 atoms, spin-polarised, light settings): from 33 s (240 k-points) to 61 s (216 k-points) on 16 vCPUs (Intel Xeon), summing to 2.2 min.", "r²SCAN single point with band energies (10 atoms, 480 k-points, bands at 320 k-points, spin-polarised): 94 s on 16 vCPUs (Intel Xeon).", "r²SCAN single point with density of states (10 atoms, 108 k-points, 864-point k-mesh for the density of states, spin-polarised): 36 s on 16 vCPUs (Intel Xeon).", "r²SCAN+SOC single point with density of states (10 atoms, 108 k-points, 864-point k-mesh for the density of states): 2.0 min on 16 vCPUs (Intel Xeon).", "Together these used 2.9 vCPU-hours."]}}